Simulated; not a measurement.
{"formula": "Ba6Zn7F26", "space_group": "C2/m", "property": "orbital make-up of the electronic states", "method": {"name": "r²SCAN, with Löwdin's projections of the states", "program": "our DFT code", "known_error": "In our tests on 61 crystals, our DFT code and VASP agreed within 0.05 eV on a centre and 1 point on a share nine times in ten, but another choice of orbitals often changes a share by 10 to 60% of itself, and typically moves a centre by 0.1 eV, or by 0.3 for an early metal's d and 0.7 for a metal's p."}, "notes": ["Our DFT code projects the states on free atoms' orbitals, made orthogonal by Löwdin's method, and our own script averages over energy, so counts and shares are approximate.", "A shell's centre is the mean energy of the middle 80% of its filled states, over all its element's atoms, and its marks are the means around their 10% and 90% points. Its count includes its share of the bonds, so a formally empty shell has one too.", "What a shell has below the lowest energy that is counted, as in the 2s bands of N, O and F, is left out, so its count can be short.", "In our tests against measurement (in arXiv:1505.05245 and arXiv:2007.11150), r²SCAN put the d states of Zn and Cd 1.6 to 3.2 eV too high.", "Energies are from the valence-band top, and states are counted down to −12 eV, or −17 for Ba 5p and Zn 3d. A shell may have gaps between its marks, so its centre is a mean and needn't be a level. Weight in a distant band can pull a mark far out, and the centre too.", "The shares of the highest filled and the lowest empty state are means over any states that are degenerate with them. Those within 0.3 eV can differ, since a flatter band nearby can outweigh that state.", "The empty d shell of Ba is projected on for the shares, and not for the counts.", "The d shell of Ba is wide enough to take in part of the neighbours' states, so its weight in the filled states can be too high.", "These states are calculated without spin–orbit coupling, which would split Ba 5p.", "The remaining notes are on the crystal's structure and ground state.", "The gap of a halide in r²SCAN is typically 25 to 35% too narrow, by our tests."], "caution": "Some of these results are doubtful; see the notes after them.", "structure": {"cell": {"a": 19.324, "b": 5.913, "c": 12.292, "beta": 128.49}, "sites": [["Ba", "4i", 0.1415, 0, 0.4029], ["Ba", "4i", 0.1582, 0, 0.8991], ["Ba", "4i", 0.3542, 0, 0.8469], ["Zn", "2a", 0, 0, 0], ["Zn", "4h", 0, 0.2436, 0.5], ["Zn", "4i", 0.278, 0, 0.2896], ["Zn", "4i", 0.4842, 0, 0.2199], ["F", "4i", 0.0921, 0, 0.5773], ["F", "4i", 0.1276, 0, 0.1588], ["F", "4i", 0.3553, 0, 0.08], ["F", "4i", 0.388, 0, 0.6704], ["F", "4i", 0.4109, 0, 0.4222], ["F", "8j", 0.0131, 0.2332, 0.6767], ["F", "8j", 0.0203, 0.2496, 0.9087], ["F", "8j", 0.2429, 0.2625, 0.6184], ["F", "8j", 0.2453, 0.2695, 0.8491]], "relaxed_in": "r²SCAN", "starting_structure": "a measured one from the Crystallography Open Database"}, "values": {"filled_shells": {"Ba 5p": {"electrons_per_atom": 6.0, "centre_eV": -9.65, "lower_mark_eV": -9.9, "upper_mark_eV": -8.6}, "Zn 3d": {"electrons_per_atom": 10.0, "centre_eV": -3.11, "lower_mark_eV": -4.6, "upper_mark_eV": -1.0}, "F 2p": {"electrons_per_atom": 5.8, "centre_eV": -2.56, "lower_mark_eV": -4.7, "upper_mark_eV": -1.1}}, "shares_within_0.3_eV_of_the_valence_band_top_percent": {"F 2p": 60, "Zn 3d": 38, "the rest": 1}, "shares_within_0.3_eV_of_the_conduction_band_bottom_percent": {"F 2p": 7, "Ba 5d": 1, "the rest": 92}, "shares_of_the_highest_filled_state_percent": {"F 2p": 62, "Zn 3d": 37, "the rest": 1}, "shares_of_the_lowest_empty_state_percent": {"F 2p": 5, "Ba 5d": 1, "the rest": 94}}, "ground_state": {"method": "r²SCAN", "program": "our DFT code", "energy_above_hull_meV_per_atom": 0, "magnetic_order": "none"}, "notes_on_the_results": {"notes": ["The highest energy at which Ba 5p holds most of the states is −9.43 eV, and the next band begins 3.55 eV above that.", "The rest of the states lies in shells that aren't named, such as most elements' outer s, or in no orbital, as between the atoms. At the conduction-band bottom it is so large that the named shells are a poor description. Most metals' empty p shells aren't projected on, so their neighbours' counts and shares take in part of that weight."]}, "run_times": {"this_property": ["Our DFT code, r²SCAN single point with density of states, 2 runs (39 atoms, 5×5×5 k-mesh, 11×11×11 k-mesh for the density of states): 3.1 to 4.7 min each on 16 vCPUs (AMD EPYC).", "Of these, the runs added for the analysis of the shells (methods run: r²SCAN) used 74 vCPU-minutes.", "Of these, the runs added for the analysis of the band edges (methods run: r²SCAN) used 49 vCPU-minutes.", "A calculation may also rest on runs that weren't added for it."]}}